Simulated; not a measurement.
{"formula": "SrLaMgNbO6", "space_group": "I-4", "property": "spin–orbit splittings at the band edges", "method": {"name": "r²SCAN with spin–orbit coupling", "program": "dft", "known_error": "In our tests on 11 semiconductors with no atom heavier than tellurium, r²SCAN's split-off energies were typically 5% under the measured ones (in Carrier and Wei, arXiv:cond-mat/0403409), while its gaps are usually too narrow, and its spin splittings have had only one test against measurement (Sakano et al., arXiv:1205.3005)."}, "notes": ["The bands, and so the gap, were made self-consistent with spin–orbit coupling, with no atom moved.", "Coordinates of k are in the reciprocal axes of the conventional cell.", "The remaining notes are on the crystal's structure and ground state.", "In a wide-gap oxide of Ti, V, Nb, Ta, Mo or W, the gap in r²SCAN is typically 0 to 15% below the measured edge of absorption, by our tests."], "values": {"r²SCAN_gap_without_the_coupling_eV": 4.04, "r²SCAN_gap_with_the_coupling_eV": 4.03, "valence_top_at": "Γ", "conduction_bottom_at": "zone-boundary point k = (0.5, 0.5, 0)", "valence_spin_splitting_meV": 0, "valence_spin_splitting_coefficient_α_eV_Å": "under 0.05", "conduction_spin_splitting_meV": 0, "conduction_spin_splitting_coefficient_α_eV_Å": "under 0.05"}, "structure": {"cell": {"a": 5.595, "c": 8.054}, "sites": [["Sr", "2a", 0, 0, 0], ["La", "2b", 0, 0, 0.5], ["Mg", "2c", 0, 0.5, 0.25], ["Nb", "2d", 0, 0.5, 0.75], ["O", "4f", 0, 0.5, 0.5041], ["O", "8g", 0.1883, 0.1996, 0.7405]], "relaxed_in": "r²SCAN", "starting_structure": "a calculated one from the Alexandria database"}, "ground_state": {"method": "r²SCAN", "program": "dft", "energy_above_hull_meV_per_atom": 1, "magnetic_order": "none"}, "notes_on_the_results": {"notes": ["Without the coupling, neither edge is a threefold level that lies clear of the other bands, so no split-off energy is given.", "Spins at the valence edge: the band's two branches lie within 1 meV of each other. Near Γ they have no splitting that is linear in k, or one with a coefficient under 0.05 eV Å.", "Spins at the conduction edge: the band's two branches lie within 1 meV of each other. Near the zone-boundary point k = (0.5, 0.5, 0) they have no splitting that is linear in k, or one with a coefficient under 0.05 eV Å. The fit gives about 0.010, which is too small to be resolved here."]}, "run_times": {"this_property": ["r²SCAN+SOC single point with band energies (10 atoms, 4×4×4 k-mesh, with a search for the band edges over many further k-points): 14 s on 16 vCPUs (AMD EPYC)."]}}